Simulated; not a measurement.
{"formula": "Y2Pd2In", "space_group": "P4/mbm", "property": "surface energy and work function", "of": {"face": "(1 0 0)", "terminations": ["In, with Pd at 0.98 Å beneath it as cut", "Pd, with Y at 0.36 Å beneath it as cut"]}, "method": {"name": "r²SCAN on a slab", "program": "dft", "known_error": "In our r²SCAN tests, work functions were 0.2 eV too low on average and up to 0.7 (37 faces of 16 crystals), and five elements' mean surface energies within 21% of measurement; compounds' are untested."}, "notes": ["The surface stress is rough: in our test on one face of a metal, it went from 0.8 to 1.9 N/m with the mesh and the thickness.", "The cut breaks 14.0 Y–In (3.40 Å), 14.0 Y–Pd (3.00 Å), 7.0 Pd–In (3.04 Å) and 3.5 Pd–Pd (2.78 Å) bonds per nm², for the two new faces together.", "The slab's two sides differ, so its energy and stress are their means, and any pair of numbers is in the order of the terminations.", "The slab is bare and stoichiometric. A learned potential (PET-OMat) chose its cut and starting positions, from which r²SCAN relaxed it, with its middle held. A reconstruction may have been missed, and no other thickness was tried."], "caution": "The crystal's structure or ground state is in some doubt; see the notes after the results.", "structure": {"cell": {"a": 7.709, "c": 3.701}, "sites": [["Y", "4g", 0.1746, 0.6746, 0], ["Pd", "4h", 0.3726, 0.8726, 0.5], ["In", "2b", 0, 0, 0.5]], "relaxed_in": "r²SCAN", "starting_structure": "a calculated one from the Materials Project", "slab": {"atoms": 20, "thickness_A": 15.4, "surface_cell": {"a": 3.7, "b": 7.71, "gamma": 90.0}}}, "values": {"mean_surface_energy_J_per_m2": 1.32, "work_function_eV": [4.12, 3.68], "mean_tensile_surface_stress_averaged_over_directions_N_per_m": 0.6, "outer_atoms_move_out_from_slab_middle_A": [{"In": -0.25}, {"Pd": 0.0}]}, "ground_state": {"method": "r²SCAN", "program": "dft", "energy_above_hull_meV_per_atom": 0, "magnetic_order": "none"}, "notes_on_the_results": {"notes": ["Another cut of this face gives 1.31 J/m².", "The remaining notes are on the crystal's structure and ground state.", "Learned potentials relaxed some other structures of this formula and put them higher, and DFT didn't calculate them, so one may still be lower."]}, "run_times": {"this_property": ["The learned potential PET-OMat, first guess at the structure, which DFT may not use (10 atoms): 8 s on 4 vCPUs (AMD EPYC).", "The learned potential PET-OMat, screening and relaxations of candidate slabs, 3 runs (at most 112 atoms): from 36 s (1 face) to 4.3 min (10 faces) on 16 vCPUs (AMD EPYC), summing to 5.8 min.", "r²SCAN relaxation in a fixed cell, 6 runs (cell with vacuum): from 45 s (20 atoms, 50 k-points, 4 steps) to 3.6 min (60 atoms, 20 k-points, 5 steps) on 16 vCPUs, summing to 9.2 min.", "r²SCAN single point, 11 runs: from 16 s (10 atoms, 1,080 k-points) to 3.9 min (60 atoms, 45 k-points, cell with vacuum) on 16 vCPUs (AMD EPYC), summing to 11 min.", "Together these used 7.1 vCPU-hours.", "These runs were for 6 cuts of its faces together."]}}